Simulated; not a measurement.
{"material": "amorphous SiO₂/largely crystalline HfO₂ with an oxide layer of 75% Na and 25% Ta", "family": "dipole layers between amorphous silica and largely crystalline hafnia", "design": {"dopant": "Na", "codopant": "Ta", "share": 25}, "added_cations_1e14_per_cm2": {"Na": 5.44, "Ta": 1.81}, "method": "Learned potentials made this structure. NEP89 quenched the two films, and PET-MAD relaxed them, and then, with every mass set to 25 u, melted the middle of the stack at 5000 K, held it at 3200 K for 4.5 ps, cooled it to 1400 K in 9 ps and then to 100 K, and relaxed it. r²SCAN at 500 eV (PAW, Γ point, dipole correction) then relaxed it for up to 12 steps, towards 0.12 eV/Å. Atoms tagged 0 stayed where the potentials put them, and those tagged 2 moved as one body. The undoped stacks' and crystalline oxides' values were calculated beforehand in the DFT code, with the same PAW files. A threshold shift is the vacuum step of a blank, which is the same stack with a layer of HfO₂, less this stack's.", "check_against_measurements": "This method missed its check: for six elements, differences between mean shifts were 0.32 V off, where 0.25 was allowed and predicting no change gives 0.44. That supports a large change's direction, and not its size. The other quantities are unchecked. No measured shift was compared for Na.", "limits": "There is no silicon channel, gate metal or fixed charge, and the layer was put at the interface by hand. The potentials have no explicit long-range electrostatics. PET-MAD's energies favour large dipoles more than r²SCAN's do, so it probably exaggerates differences between layers. The slab's free faces can set its gap. The melt's height is fixed by an assumed volume for each oxide, which the added thickness mostly repeats.", "note": "This is one small glass. Its step scatters from glass to glass by 0.6 to 1.2 V, depending on the layer, so only the mean of many is a prediction. A state's shares are as the DFT code divides it among the atoms, and another division would give other shares.", "zero_of_the_shifts": "The blank only adds HfO₂ to HfO₂, which should shift nothing, yet its vacuum step lies 0.26 ± 0.05 V from that of the stack with no layer, for an unknown cause. So the zero of these shifts is unsure by about that much, and those from the blank were mostly more negative than the measured ones.", "threshold_shift_of_all_cells_V": {"mean": -1.334, "standard_error": 0.088, "cells": 127, "mean_from_the_stack_with_no_layer": -1.066}, "r2SCAN": {"vacuum_step_hafnia_less_silica_eV": -0.694, "slab_gap_eV": 3.982, "highest_filled_state_shares": {"O": 0.95, "Si": 0.0, "Hf": 0.03, "Ta": 0.02, "Na": 0.0}, "lowest_empty_state_shares": {"O": 0.39, "Si": 0.0, "Hf": 0.6, "Ta": 0.01, "Na": 0.0}, "threshold_shift_V": -0.08, "largest_force_left_eV_per_angstrom": 0.18, "dopants": {"Na": {"effective_coordination_number": 4.25, "oxygen_bond_angstrom": 2.422, "share_of_its_oxygens_on_Si": 0.57, "share_of_its_oxygens_on_Hf": 0.64}, "Ta": {"effective_coordination_number": 4.74, "oxygen_bond_angstrom": 1.944, "share_of_its_oxygens_on_Si": 0.27, "share_of_its_oxygens_on_Hf": 0.64}}, "Si_O_Si_bridges": 41, "oxygens_on_one_Si": 14, "O_O_bonds": 0}, "structure_from_the_learned_potentials": {"cell_angstrom": [10.5, 10.5, 29.0], "elements": "O O O O O O Si O O O O Si O Si O O O O O O Si Si O O O Si O O Si Si O O Si O O O Si Si O O O Si O Si O Si O O O O O Si Si Si O O Si Si O Si O Si O Si O O O Si O O O Si O O O Hf O O O Hf Hf Hf O O O Hf Hf O O O O O O O O O O O Hf O O Hf O Hf O Hf O O Hf Hf O O Hf O O Hf Hf Hf O O O O O Hf Hf Hf O O O O O O Hf O O O Hf Hf O O Hf Hf O O O Ta O Na Na O Na Ta O Na O Na O O Na O", "tags": "1000110101101101010001000110101111010011010010111001100011011011001000101211222212112122121222211111122121122121211221122221211112122112111222121111111111111111", "positions_angstrom": [[0.859, 7.452, 12.706], [0.661, 9.747, 8.417], [6.392, 0.08, 6.152], [7.056, 6.276, 8.041], [8.946, 10.31, 9.729], [6.691, 4.454, 10.049], [3.548, 4.322, 8.663], [1.832, 1.346, 14.435], [1.014, 5.761, 5.794], [2.896, 0.47, 11.973], [5.104, 6.964, 11.39], [2.032, 4.522, 6.093], [2.533, 8.398, 10.811], [6.301, 9.665, 10.151], [0.21, 8.219, 6.299], [8.665, 2.307, 9.769], [8.786, 9.761, 7.141], [3.715, 5.351, 9.871], [6.623, 9.384, 8.566], [3.448, 2.837, 9.311], [7.683, 5.137, 8.972], [3.135, 9.97, 10.714], [4.848, 4.446, 7.694], [6.923, 8.059, 6.216], [3.56, 4.6, 5.441], [10.196, 6.591, 9.733], [5.121, 4.385, 11.974], [0.083, 6.417, 8.205], [10.408, 9.658, 9.85], [8.781, 2.547, 8.166], [7.071, 8.578, 11.139], [2.888, 6.022, 12.209], [2.011, 0.769, 15.942], [2.627, 1.908, 16.988], [0.452, 0.403, 6.038], [6.233, 5.104, 14.671], [10.4, 6.648, 6.595], [6.131, 1.59, 6.719], [0.974, 6.064, 10.595], [9.048, 7.673, 13.936], [1.228, 3.154, 5.644], [1.844, 7.119, 11.513], [7.602, 1.926, 7.278], [0.953, 1.858, 6.605], [10.081, 8.117, 10.203], [5.069, 4.354, 6.087], [8.814, 5.81, 9.972], [4.771, 9.648, 10.656], [7.66, 3.365, 12.341], [2.431, 1.623, 7.214], [10.278, 2.245, 7.659], [8.9, 3.238, 13.495], [8.408, 0.993, 10.695], [3.51, 1.493, 8.406], [5.62, 2.829, 5.767], [5.017, 1.381, 7.872], [6.464, 7.439, 12.123], [6.762, 4.517, 11.683], [8.871, 6.285, 6.109], [4.218, 5.628, 11.374], [0.79, 10.43, 10.917], [7.275, 6.494, 6.45], [7.307, 5.989, 12.179], [0.074, 8.14, 13.954], [2.263, 4.556, 7.705], [8.531, 4.134, 8.034], [6.779, 0.669, 10.67], [10.399, 9.663, 6.971], [6.222, 5.468, 5.695], [3.064, 0.186, 9.216], [0.141, 9.747, 13.747], [7.186, 9.444, 7.031], [0.554, 0.356, 16.559], [4.079, 10.319, 23.547], [4.228, 1.561, 19.875], [9.596, 7.712, 19.452], [9.315, 2.672, 21.545], [7.575, 7.879, 23.501], [7.581, 10.322, 23.55], [5.826, 3.92, 23.129], [5.788, 2.897, 19.449], [7.578, 1.262, 22.024], [8.993, 3.855, 17.355], [7.035, 1.317, 19.718], [4.077, 2.626, 23.496], [0.054, 0.039, 18.452], [4.081, 6.506, 22.024], [9.328, 0.142, 21.736], [0.998, 6.736, 19.915], [4.076, 5.07, 23.555], [6.308, 8.413, 17.497], [2.321, 2.666, 21.544], [0.581, 5.066, 23.559], [9.323, 7.92, 21.544], [5.83, 0.143, 21.732], [0.468, 1.608, 19.799], [6.473, 7.8, 13.687], [8.075, 6.314, 16.291], [2.435, 5.413, 19.004], [7.442, 6.996, 19.705], [8.812, 9.34, 18.518], [5.831, 9.171, 23.122], [5.824, 2.67, 21.541], [7.618, 5.384, 18.107], [7.576, 5.071, 23.559], [9.605, 3.193, 19.254], [7.671, 3.988, 19.671], [0.571, 2.624, 23.5], [9.325, 3.921, 23.134], [6.979, 10.176, 18.435], [5.83, 5.39, 21.74], [3.79, 3.868, 18.947], [7.578, 6.51, 22.029], [5.474, 9.465, 19.535], [6.361, 3.313, 17.483], [2.332, 9.168, 23.122], [0.582, 6.504, 22.027], [0.766, 0.864, 12.782], [3.908, 6.647, 19.954], [2.337, 7.915, 21.537], [7.571, 2.628, 23.502], [4.085, 7.877, 23.495], [9.33, 5.394, 21.747], [2.236, 8.744, 19.644], [4.078, 1.257, 22.022], [2.181, 8.049, 16.627], [0.818, 8.43, 17.951], [1.06, 3.891, 19.002], [0.377, 9.309, 20.137], [0.587, 7.874, 23.494], [9.497, 5.975, 18.575], [2.33, 5.388, 21.737], [9.329, 9.173, 23.127], [9.078, 1.514, 18.116], [6.759, 0.604, 16.712], [0.579, 10.315, 23.553], [7.866, 2.297, 16.622], [2.494, 2.142, 19.003], [8.324, 2.307, 14.689], [2.326, 0.14, 21.733], [0.577, 1.256, 22.026], [2.327, 3.92, 23.13], [2.196, 0.07, 18.843], [5.831, 7.919, 21.537], [3.583, 8.188, 18.107], [7.663, 6.179, 14.51], [2.312, 5.999, 17.142], [4.758, 1.819, 11.676], [0.727, 4.967, 13.025], [10.398, 2.834, 12.989], [8.214, 9.808, 13.543], [5.493, 7.621, 19.034], [0.861, 7.502, 15.212], [5.191, 9.521, 15.82], [5.681, 5.925, 18.058], [10.432, 5.563, 16.513], [9.044, 4.802, 14.039], [9.054, 0.885, 12.14], [4.683, 4.586, 16.47], [2.876, 9.836, 15.871]]}, "structure_after_r2SCAN": {"cell_angstrom": [10.5, 10.5, 29.0], "elements": "O O O O O O Si O O O O Si O Si O O O O O O Si Si O O O Si O O Si Si O O Si O O O Si Si O O O Si O Si O Si O O O O O Si Si Si O O Si Si O Si O Si O Si O O O Si O O O Si O O O Hf O O O Hf Hf Hf O O O Hf Hf O O O O O O O O O O O Hf O O Hf O Hf O Hf O O Hf Hf O O Hf O O Hf Hf Hf O O O O O Hf Hf Hf O O O O O O Hf O O O Hf Hf O O Hf Hf O O O Ta O Na Na O Na Ta O Na O Na O O Na O", "tags": "1000110101101101010001000110101111010011010010111001100011011011001000101211222212112122121222211111122121122121211221122221211112122112111222121111111111111111", "positions_angstrom": [[0.957, 7.613, 12.705], [0.661, 9.747, 8.417], [6.392, 0.08, 6.152], [7.056, 6.276, 8.041], [8.952, 10.343, 9.72], [6.689, 4.439, 10.033], [3.548, 4.322, 8.663], [1.927, 1.677, 14.329], [1.014, 5.761, 5.794], [2.894, 0.474, 11.965], [5.125, 6.986, 11.339], [2.032, 4.522, 6.093], [2.567, 8.417, 10.741], [6.316, 9.698, 10.14], [0.21, 8.219, 6.299], [8.681, 2.322, 9.773], [8.786, 9.761, 7.141], [3.699, 5.364, 9.862], [6.623, 9.384, 8.566], [3.448, 2.837, 9.311], [7.683, 5.137, 8.972], [3.161, 9.983, 10.705], [4.848, 4.446, 7.694], [6.923, 8.059, 6.216], [3.56, 4.6, 5.441], [10.194, 6.608, 9.736], [5.125, 4.419, 11.968], [0.083, 6.417, 8.205], [10.405, 9.677, 9.853], [8.781, 2.547, 8.166], [7.108, 8.584, 11.051], [2.911, 6.07, 12.197], [2.169, 1.199, 15.862], [2.98, 2.272, 16.876], [0.452, 0.403, 6.038], [6.359, 5.161, 14.543], [10.4, 6.648, 6.595], [6.131, 1.59, 6.719], [0.965, 6.11, 10.63], [9.159, 7.796, 13.906], [1.228, 3.154, 5.644], [1.875, 7.178, 11.503], [7.602, 1.926, 7.278], [0.953, 1.858, 6.605], [10.06, 8.136, 10.185], [5.069, 4.354, 6.087], [8.824, 5.807, 9.957], [4.796, 9.684, 10.668], [7.661, 3.385, 12.348], [2.431, 1.623, 7.214], [10.278, 2.245, 7.659], [8.965, 3.339, 13.433], [8.419, 1.012, 10.709], [3.51, 1.493, 8.406], [5.62, 2.829, 5.767], [5.017, 1.381, 7.872], [6.508, 7.454, 12.031], [6.762, 4.526, 11.668], [8.871, 6.285, 6.109], [4.231, 5.658, 11.355], [0.78, 10.446, 10.923], [7.275, 6.494, 6.45], [7.342, 6.007, 12.073], [0.174, 8.285, 13.961], [2.263, 4.556, 7.705], [8.531, 4.134, 8.034], [6.791, 0.693, 10.67], [10.399, 9.663, 6.971], [6.222, 5.468, 5.695], [3.064, 0.186, 9.216], [0.234, 9.903, 13.812], [7.186, 9.444, 7.031], [0.746, 0.946, 16.605], [4.493, 10.767, 23.542], [4.634, 2.037, 19.818], [10.047, 8.176, 19.436], [9.73, 3.12, 21.54], [7.99, 8.327, 23.496], [7.995, 10.769, 23.545], [6.241, 4.368, 23.124], [6.167, 3.411, 19.466], [7.992, 1.709, 22.02], [9.38, 4.238, 17.392], [7.427, 1.785, 19.813], [4.491, 3.074, 23.492], [0.419, 0.472, 18.506], [4.496, 6.954, 22.019], [9.743, 0.59, 21.731], [1.369, 7.13, 19.893], [4.49, 5.517, 23.55], [6.918, 8.717, 17.774], [2.736, 3.114, 21.539], [0.996, 5.514, 23.554], [9.738, 8.368, 21.539], [6.245, 0.591, 21.727], [0.906, 2.034, 19.814], [6.581, 7.826, 13.581], [8.137, 6.435, 16.156], [2.796, 5.864, 18.959], [7.893, 7.353, 19.843], [9.165, 9.855, 18.73], [6.245, 9.619, 23.117], [6.238, 3.117, 21.536], [8.047, 5.808, 18.086], [7.991, 5.518, 23.554], [9.987, 3.569, 19.294], [8.105, 4.439, 19.684], [0.986, 3.072, 23.495], [9.74, 4.368, 23.129], [7.297, 10.608, 18.64], [6.244, 5.838, 21.735], [4.153, 4.315, 18.901], [7.992, 6.957, 22.024], [5.561, 9.844, 19.458], [6.75, 3.738, 17.509], [2.746, 9.616, 23.117], [0.996, 6.951, 22.022], [0.819, 0.957, 12.751], [4.281, 7.13, 19.952], [2.752, 8.363, 21.532], [7.985, 3.075, 23.497], [4.5, 8.324, 23.49], [9.744, 5.842, 21.742], [2.727, 9.189, 19.601], [4.492, 1.705, 22.017], [2.365, 8.4, 16.554], [1.095, 8.926, 17.92], [1.434, 4.321, 18.98], [0.864, 9.734, 20.148], [1.001, 8.322, 23.489], [9.832, 6.647, 18.265], [2.744, 5.836, 21.732], [9.743, 9.62, 23.122], [9.419, 1.926, 18.226], [6.993, 1.056, 16.991], [0.994, 10.763, 23.548], [8.222, 2.658, 16.706], [2.872, 2.592, 18.943], [8.511, 2.497, 14.738], [2.741, 0.588, 21.728], [0.992, 1.704, 22.022], [2.742, 4.367, 23.125], [2.649, 0.522, 18.794], [6.245, 8.366, 21.532], [3.784, 8.544, 17.968], [7.761, 6.276, 14.382], [2.585, 6.348, 17.098], [4.808, 1.732, 11.955], [0.805, 4.972, 12.884], [10.416, 2.9, 12.835], [8.204, 9.884, 13.695], [6.037, 7.935, 19.224], [0.992, 7.714, 15.227], [4.591, 10.702, 17.318], [6.064, 6.267, 18.243], [10.798, 5.807, 16.417], [9.151, 4.924, 13.872], [9.046, 0.892, 12.16], [5.05, 5.001, 16.48], [2.931, 10.22, 15.826]]}, "run_times": ["melt and quench of 2 cells with the learned potential PET-MAD, 64 runs (160 atoms): 1,994 to 6,026 s each on 4 vCPUs (AMD EPYC, Intel Xeon).", "r²SCAN relaxation, 127 runs (160 atoms): 106 to 1,113 s each on 16 vCPUs (AMD EPYC, Intel Xeon).", "HSE06 single point, 4 runs (160 atoms): 590 to 739 s each on 16 vCPUs (AMD EPYC, Intel Xeon)."]}